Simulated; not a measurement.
{"formula": "TaFe4Zn", "space_group": "F-43m", "property": "relaxed structure and formation energy", "method": {"name": "r²SCAN", "program": "dft", "known_error": "On magnetic metals in our tests, it missed measured formation enthalpies by 0.08 eV per atom and volumes by 2% on average. Its competing phases and elements may have used any of our builds. Put on one zero, their energies agreed within 0.13 meV per atom in nine of ten, but about one magnetic run in fifty ended in another state."}, "notes": ["A learned potential took the relaxation's first steps, and DFT finished it. No distortion of lower symmetry was looked for, except any that an order of spins or orbitals brings, so the crystal may be unstable against one.", "The values with spin–orbit coupling rest on a further run, with no atom moved and the spins started along c. All the others leave it out.", "The hull is built from a list of measured and predicted phases of these elements, in the same method. Most of those were relaxed by a learned potential and then loosely by DFT, which in a few left the potential's cell as it was.", "In our tests the cohesive energies of 22 transition metals missed by 0.4 eV per atom on average, and a compound carries its elements' errors in proportion.", "The states at the Fermi level are averaged over about 0.1 eV.", "The formation energy is relative to bcc Ta, ferromagnetic bcc Fe and hcp Zn.", "Our list of phases has no other structure of this formula, so none was compared.", "r²SCAN puts the magnetic metals Cr, Fe and Co too low in energy beside many of their compounds, so one that has been made can seem unstable, most of all where that element is among its competing phases. In our tests, the formation energies of CoSb, Co₂P, Zr₂Co, HfCo₂, FeGe, FeSi and Cr₃Si lay about 0.1 to 0.2 eV per atom above measured ones, but those of Pt's alloys with Cr or Fe (CrPt₃, FePt, FePt₃ and Fe₃Pt) lay about as far below.", "The magnetic orders were compared without spin–orbit coupling, which is strong on Ta, and can change which is lowest.", "r²SCAN can give a metal moments that are too large, or that the real one lacks, and can choose the wrong order."], "values": {"formation_energy_eV_per_atom": 0.004, "energy_above_hull_meV_per_atom": 66, "cohesive_energy_eV_per_atom": 4.68, "band_gap_eV": 0.0, "states_at_fermi_level_per_eV_per_atom": 0.45, "unenhanced_sommerfeld_coefficient_mJ_per_K2_per_mol_of_atoms": 1.06, "density_g_per_cm3": 10.22, "volume_Å3_per_atom": 12.72, "magnetic_order": "ferrimagnetic", "kind_of_order_is_decided_in_this_method": true, "net_moment_μB_per_formula_unit": 7.19, "formation_energy_with_spin_orbit_eV_per_atom": 0.004, "band_gap_with_spin_orbit_eV": 0.0, "states_at_fermi_level_with_spin_orbit_per_eV_per_atom": 0.46, "dimensions_of_bonding": 3, "is_polar": false, "nearest_neighbours_Å": {"Fe–Fe": 2.37, "Fe–Zn": 2.79, "Ta–Fe": 2.79}, "neighbours": {"Ta": "12 Fe at 2.79 Å and 4 Zn at 2.92 Å", "Fe": "6 Fe (3 at 2.37 and 3 at 2.39 Å), 3 Zn at 2.79 Å and 3 Ta at 2.79 Å [icosahedron]", "Zn": "12 Fe at 2.79 Å and 4 Ta at 2.92 Å"}, "lowest_mixture_of_other_formulas": [{"formula": "TaFe5", "space_group": "F-43m", "share_of_atoms": 0.5, "formation_energy_eV_per_atom": -0.043, "structure_is_from": "Alexandria"}, {"formula": "TaZn2", "space_group": "P6_3/mmc", "share_of_atoms": 0.25, "formation_energy_eV_per_atom": -0.16, "structure_is_from": "the Materials Project"}, {"formula": "Fe", "share_of_atoms": 0.25}], "energy_above_that_mixture_meV_per_atom": 66}, "structure": {"cell": {"a": 6.734}, "sites": [["Ta", "4a", 0, 0, 0], ["Fe", "16e", 0.6244, 0.6244, 0.6244], ["Zn", "4c", 0.25, 0.25, 0.25]], "relaxed_in": "r²SCAN", "before_relaxation": {"source": "a calculated one from the Open Quantum Materials Database", "space_group": "F-43m", "cell": {"a": 6.703}, "sites": [["Ta", "4a", 0, 0, 0], ["Fe", "16e", 0.6245, 0.6245, 0.6245], ["Zn", "4c", 0.25, 0.25, 0.25]]}}, "notes_on_the_results": {"notes": ["The relaxed crystal is itself among the listed phases, one from OQMD."]}, "run_times": {"relaxation_and_ground_state": ["The learned potential PET-OMat, first guess at the structure, which DFT may not use (6 atoms): 7 s on 4 vCPUs (AMD EPYC).", "r²SCAN single point, 3 runs (6 atoms, spin-polarised): from 13 s (5×5×5 k-mesh) to 18 s (432 k-points, light settings) on 4 vCPUs (AMD EPYC), summing to 49 s.", "r²SCAN relaxation (6 atoms, 8×8×8 k-mesh, spin-polarised, 5 steps): 16 s on 4 vCPUs (AMD EPYC).", "r²SCAN relaxation, 2 runs (12 atoms, 256 k-points, spin-polarised): 15 s (6 steps) and 22 s (5 steps) on 16 vCPUs (AMD EPYC).", "r²SCAN single point, 17 runs: from 6 s (6 atoms, 432 k-points, light settings) to 56 s (6 atoms, 7×7×7 k-mesh, spin-polarised, light settings) on 4 vCPUs (AMD EPYC), summing to 5.0 min.", "r²SCAN single point, 2 runs (12 atoms, spin-polarised): 11 s (216 k-points, light settings) and 20 s (576 k-points) on 16 vCPUs (AMD EPYC).", "r²SCAN single point with band energies (6 atoms, 11×11×11 k-mesh, bands at 108 k-points, spin-polarised): 24 s on 4 vCPUs (AMD EPYC).", "r²SCAN single point with density of states (6 atoms, 6×6×6 k-mesh, 12×12×12 k-mesh for the density of states, spin-polarised): 14 s on 4 vCPUs (AMD EPYC).", "r²SCAN+SOC single point with density of states (6 atoms, 6×6×6 k-mesh, 12×12×12 k-mesh for the density of states): 19 s on 16 vCPUs (AMD EPYC).", "Together these used 51 vCPU-minutes."]}}